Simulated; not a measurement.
{"formula": "Ba3CrN3", "space_group": "P6_3/m", "property": "Seebeck coefficient against doping and temperature", "of": {"carriers": "electrons"}, "method": {"name": "Boltzmann equation at a constant relaxation time, on HSE06's bands with spin–orbit coupling, as our own script fitted them to its levels and r²SCAN's", "program": "The DFT code and BoltzTraP2 26.3.1", "known_error": "In our tests on five undoped semimetals at 300 K, it had the wrong sign in two, and missed the measured coefficients by 8 to 79 μV/K, while it gave another, Fe₂VAl, a false gap of about 1 eV. In later tests with the DFT code on ScAs and WSi₂, whose bands overlap by over 1 eV, it had the right signs, and missed their small coefficients by up to 7 μV/K. Our only test on a doped crystal whose bands overlap by over 0.1 eV in r²SCAN was Cu₃SbSe₄, which is really a semiconductor, and there it missed measured coefficients by up to 370 μV/K."}, "notes": ["BoltzTraP2 interpolated the bands from 439 k-points that symmetry leaves distinct, and misses further points near the edges by about 6 meV.", "Each mass is that of one parabolic band with as many electrons and the same conductivity or Seebeck coefficient. Those are of the electrons alone, and count the undoped crystal's own among them. The Seebeck mass is null where no such band was found.", "While one sign of carrier conducts, the coefficient depends on how the relaxation time changes with energy, and not on its length. The second set of values has scattering in proportion to the density of states, which in doped crystals missed measurements by more, nearly always falling short, and sometimes had the wrong sign. Among undoped semimetals it had the measured sign in CoSi, NbP, NbAs, TaAs and ScAs, but on r²SCAN's bands not in Fe₂VAl.", "Doping only moves the Fermi level in the static crystal's bands, which is crude at 10²¹ per cm³. Phonon drag and polarons are left out, and whether the crystal can be so doped or so heated isn't calculated."], "caution": "Some of these results are doubtful; see the notes after them.", "values": {"net_doping_per_cm3": [1e+18, 1e+19, 1e+20, 1e+21], "seebeck_coefficient_microvolt_per_K": {"300 K": [-13, -13, -10, 7], "600 K": [-16, -16, -17, 3], "900 K": [-21, -21, -22, -4]}, "seebeck_coefficient_with_scattering_by_density_of_states_microvolt_per_K": {"300 K": [-16, -16, -12, 15], "600 K": [-27, -28, -30, 9], "900 K": [-38, -38, -39, -1]}, "seebeck_coefficient_by_axis_microvolt_per_K": {"a": {"300 K": [-17, -16, -15, -14], "600 K": [-39, -39, -38, -35], "900 K": [-60, -60, -60, -64]}, "c": {"300 K": [-12, -12, -10, 8], "600 K": [-15, -15, -16, 6], "900 K": [-20, -20, -20, 0]}}, "conductivity_over_relaxation_time_1e18_per_ohm_m_s": {"300 K": [34, 34, 36, 47], "600 K": [35, 35, 36, 45], "900 K": [36, 36, 37, 44]}, "conductivity_over_relaxation_time_by_axis_1e18_per_ohm_m_s": {"a": {"300 K": [2.0, 2.0, 2.1, 4.1], "600 K": [2.0, 2.0, 2.1, 4.1], "900 K": [2.1, 2.1, 2.2, 4.2]}, "c": {"300 K": [99, 99, 100, 130], "600 K": [100, 100, 100, 130], "900 K": [100, 100, 110, 120]}}, "undoped_seebeck_coefficient_microvolt_per_K": {"300 K": -13, "600 K": -16, "900 K": -21}, "undoped_seebeck_coefficient_with_scattering_by_density_of_states_microvolt_per_K": {"300 K": -16, "600 K": -27, "900 K": -38}, "undoped_seebeck_coefficient_by_axis_microvolt_per_K": {"a": {"300 K": -17, "600 K": -39, "900 K": -60}, "c": {"300 K": -12, "600 K": -15, "900 K": -20}}, "undoped_conductivity_over_relaxation_time_1e18_per_ohm_m_s": {"300 K": 34, "600 K": 35, "900 K": 36}, "undoped_conductivity_over_relaxation_time_by_axis_1e18_per_ohm_m_s": {"a": {"300 K": 2.0, "600 K": 2.0, "900 K": 2.1}, "c": {"300 K": 99, "600 K": 100, "900 K": 100}}, "undoped_carriers_of_each_sign_per_cm3": {"300 K": 1.1e+20, "600 K": 1.7e+20, "900 K": 2.4e+20}, "fermi_level_above_the_conduction_band_bottom_eV": {"300 K": [0.04, 0.04, 0.07, 0.32], "600 K": [0.04, 0.05, 0.07, 0.32], "900 K": [0.05, 0.05, 0.07, 0.32]}, "conductivity_mass_in_electron_masses": {"300 K": [0.17, 0.17, 0.21, 0.6], "600 K": [0.27, 0.27, 0.29, 0.63], "900 K": [0.35, 0.35, 0.37, 0.67]}, "seebeck_mass_in_electron_masses": {"300 K": [0.73, 0.72, 0.58, null], "600 K": [0.66, 0.66, 0.63, null], "900 K": [0.59, 0.59, 0.57, 0.18]}, "highest_power_factor_over_relaxation_time_1e10_W_per_m_K2_s": {"300 K": 1.1, "600 K": 1.4, "900 K": 1.7}, "doping_at_that_power_factor_per_cm3": {"300 K": 5e+20, "600 K": 4e+20, "900 K": 2e+20}, "seebeck_coefficient_at_that_power_factor_microvolt_per_K": {"300 K": -16, "600 K": -19, "900 K": -21}, "overlap_of_these_bands_eV": 0.27}, "structure": {"cell": {"a": 8.345, "c": 5.44}, "sites": [["Ba", "6h", 0.3616, 0.0794, 0.25], ["Cr", "2c", "1/3", "2/3", 0.25], ["N", "6h", 0.1354, 0.6801, 0.25]], "relaxed_in": "r²SCAN", "starting_structure": "a calculated one from the Materials Project"}, "ground_state": {"method": "r²SCAN", "program": "dft", "energy_above_hull_meV_per_atom": 0, "magnetic_order": "none"}, "notes_on_the_results": {"notes": ["The bands are r²SCAN's, corrected by a fit to HSE06's own levels at 34 k-points. Near the edges the fit misses a point that is left out of it by about 8 meV, on average.", "The bands have an overlap of 0.27 eV, against an overlap of 0.31 eV in r²SCAN with spin–orbit coupling. A narrow gap or an overlap can change much with the method, and these results with it. HSE06 was made self-consistent on a thin k-mesh, which can widen a narrow gap by about 0.05 eV.", "Within 0.3 eV of their bottom, the conduction bands have minima at L (3 valleys). Valleys with a barrier of under 15 meV between them count as one.", "If the real crystal has a gap, even HSE06 may leave it too narrow or closed, since the structure was relaxed without one, which can move the bonds that set it.", "The undoped crystal's own electrons and holes change the coefficient by 10 μV/K or more up to 10²⁰ per cm³ at 300 K, up to 10²⁰ at 600 K and up to 10²¹ at 900 K, and the second set's often at heavier doping and lower temperature too. Those values hang on the overlap, and on giving electrons and holes the same relaxation time.", "The undoped values hang on the overlap, and the coefficient above all on the assumption that electrons and holes have the same relaxation time.", "The values without an axis are for grains of all orientations side by side. It can conduct under 5% as well in the plane of a and b as it does at best, so the coefficient there is of little use, and a few carriers of the other sign can set it.", "The highest power factor is sought among the dopings of 10¹⁷ to 10²¹ per cm³ that give the coefficient the carriers' own sign, and leave the Fermi level within 0.5 eV of the overlap. At 300, 600 and 900 K its coefficient is under 100 μV/K in size, so the carriers' own conduction of heat would leave a poor thermoelectric.", "The remaining notes are on the crystal's structure and ground state.", "The ground state's bands, in r²SCAN, touch or overlap only slightly, and that functional can close a real gap."]}, "run_times": {"this_property": ["r²SCAN+SOC single point with band energies, 9 runs (14 atoms, 200 k-points): from 18 s (bands at 4 k-points) to 58 s (bands at 83 k-points) on 16 vCPUs (AMD EPYC), summing to 5.4 min.", "Gaussian-process model of a hybrid's correction to the bands, 3 runs: 1 to 3 s each on 4 vCPUs (Intel Xeon), summing to 6 s.", "HSE06+SOC single point with band energies, 2 runs (14 atoms, 12 k-points, light settings): 3.7 min (bands at 12 k-points) and 4.1 min (bands at 18 k-points) on 16 vCPUs (AMD EPYC).", "BoltzTraP2, band interpolation and Boltzmann transport (14 atoms, 8 bands, 439 irreducible k-points): 10 s on 4 vCPUs (Intel Xeon).", "BoltzTraP2, band interpolation and search for valleys (14 atoms, 8 bands, 439 irreducible k-points): 8 s on 4 vCPUs (Intel Xeon).", "Together these used 3.5 vCPU-hours."]}}